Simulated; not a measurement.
{"material": "NbS on 6H-SiC(000-1)", "family": "contacts to silicon carbide", "design": {"semiconductor": "6H-SiC", "face": "(000-1)", "contact": "NbS"}, "name": "NbS on 6H-SiC(000-1)", "semiconductor": "6H-SiC", "semiconductor_face": "(000-1)", "contact": "NbS", "contact_structure": "relaxed from COD 1539266", "contact_space_group": "P6_3/mmc", "spin": "none, so any magnetic order is left out", "terminating_element": null, "segregated_element": null, "method": "Periodic cells of alternating semiconductor and contact, each with two interfaces and its own orientation of the contact, which takes the strain. The learned potential PET-MAD chose each cell's endings and arrangement. Our DFT code then relaxed all but the semiconductor's middle in r²SCAN (PAW, 480 eV). A barrier joins r²SCAN's Fermi level to the bulk's HSE06 band edges through the electrostatic potential in that middle, with spin–orbit coupling in the valence edge. It is the named face's, and the interface energy is the mean of that face's and the opposite one's. The interface energy is against the bulk semiconductor and the strained contact, whose strain energy is the learned potential's, at the chemical potentials given, which are in the middle of any range that is left free, and against the pure element for any added atoms. That with no reservoir has each cell at the potentials that favour it least, of those that the two crystals allow. A relaxation has settled once its forces are under 0.12 eV/Å and the next step promises under 0.03 eV, or once they are under 0.35 eV/Å and two steps have gained under 0.03 eV.", "check_against_measurements": {"summary": "This method failed its comparison with measurements on such contacts. Against 8 published barriers of cleanly laid or reacted contacts on bare 6H-SiC, it was 0.39 eV off (root mean square), and 0.18 eV too high on average. Seven more, on oxygen-covered 3C-SiC, were 0.71 eV too low. Over all 15, the difference between two contacts was 0.51 eV off, which is worse than the 0.41 eV of predicting none, and had the right sign in only 12 of 23 pairs that differ by 0.2 eV or more. Most compounds, and interface energies, are unchecked. The calculated gaps are 0.11 to 0.14 eV under the measured ones in Hara's thesis (Kyoto University). So these values are this method's, and aren't known to be a real contact's.", "properties": {}}, "notes": ["with one cell, the barrier is that of the arrangement found, and another search could give a different one", "on this polar face the barrier is rough, as the potential's slope in the semiconductor's middle is followed in a straight line to the face", "every interface is clean and at 0 K; the search lets the outer 3 to 4 Å of each crystal mix, which for a reactive metal can take up most or all of the contact, as that may be only 11 Å thick", "the search is short and can miss the lowest arrangement, and the barriers have no image lowering or band bending", "the k-mesh is shifted to leave out the zone's centre, so states at a band's very edge aren't sampled; a negative barrier means that the Fermi level lies in the band, and its size is rough", "VASP supplied the band edges' small steps from the k-mesh to the true extrema, and the spin–orbit shift", "the search could add or remove outer atoms, so the element that meets the contact needn't be the one that usually ends this face"], "electron_barrier_eV": 1.46, "hole_barrier_eV": 1.45, "hse06_band_gap_eV": 2.91, "interface_energy_J_per_m2": 1.53, "interface_energy_with_no_reservoir_J_per_m2": 1.88, "values_are": "means over the cells", "cells_without_a_result": 0, "barrier_standard_error_eV": 0.27, "barrier_standard_error_is": "from the 0.27 eV by which such a contact's cells usually scatter", "chemical_potentials_against_the_elements_eV": {"Si": -0.36, "C": -0.36, "Nb": -1.07, "S": -1.07}, "cells": [{"contact_face": "(0001)", "contact_strains_percent": [-6.7, -6.7], "area_angstrom2": 24.6, "formula": "C27Nb11S12Si27", "electron_barrier_eV": 1.46, "hole_barrier_eV": 1.45, "interface_energy_J_per_m2": 1.53, "rough_electron_barrier_at_the_opposite_face_eV": -0.65, "k_mesh": [6, 6, 1], "largest_force_eV_per_angstrom": 0.117, "relaxation_settled": true, "thickest_mixed_layer_angstrom": 0.0, "contact_atoms": 23, "contact_atoms_over_3.6_angstrom_from_the_semiconductors": 15, "structure_from_the_learned_potential": {"lattice_angstrom": [[4.615, 2.664, 0.0], [-4.615, 2.664, 0.0], [-0.002, -1.793, 36.893]], "species": ["Nb", "Nb", "Nb", "S", "S", "S", "Si", "Si", "Si", "C", "C", "C", "Si", "Si", "Si", "C", "C", "C", "Si", "Si", "Si", "C", "C", "C", "Si", "Si", "Si", "C", "C", "C", "Si", "Si", "Si", "C", "C", "C", "Si", "Si", "Si", "C", "C", "C", "Si", "Si", "Si", "C", "C", "C", "Si", "Si", "Si", "C", "C", "C", "Si", "Si", "Si", "C", "C", "C", "Nb", "Nb", "S", "S", "S", "Nb", "Nb", "Nb", "S", "S", "S", "Nb", "Nb", "Nb", "S", "S", "S"], "cartesian_positions_angstrom": [[-1.536, 0.899, -14.189], [1.541, 0.899, -14.188], [0.002, 3.563, -14.189], [0.004, 1.785, -12.548], [-3.073, 1.785, -12.548], [3.08, 1.785, -12.548], [-0.001, 1.778, -10.346], [-3.077, 1.778, -10.346], [-1.54, 4.442, -10.346], [-1.539, 0.889, -9.786], [-0.001, 3.555, -9.786], [-3.078, 3.554, -9.786], [3.076, 3.554, -7.852], [0.0, 3.554, -7.852], [-3.077, 3.553, -7.852], [1.539, 2.665, -7.264], [-1.538, 2.666, -7.263], [0.0, 5.33, -7.264], [-1.538, 2.665, -5.341], [0.001, 0.0, -5.341], [1.539, 2.665, -5.341], [1.538, 0.888, -4.733], [-1.538, 0.888, -4.733], [0.0, 3.553, -4.733], [1.538, 0.888, -2.831], [-1.538, 0.888, -2.831], [0.0, 3.553, -2.831], [0.0, 1.776, -2.204], [1.538, 4.441, -2.204], [-1.538, 4.441, -2.204], [0.0, 1.776, -0.317], [1.538, 4.441, -0.317], [-1.538, 4.441, -0.317], [-1.538, 2.664, 0.307], [0.0, 0.0, 0.307], [1.538, 2.664, 0.307], [-1.538, 2.664, 2.2], [0.0, 0.0, 2.2], [1.538, 2.664, 2.2], [0.0, 1.776, 2.831], [1.538, 4.441, 2.831], [-1.538, 4.441, 2.831], [0.0, 1.775, 4.715], [1.538, 4.438, 4.718], [-1.539, 4.439, 4.715], [1.538, 0.887, 5.348], [-1.536, 0.886, 5.348], [-0.003, 3.55, 5.348], [1.538, 0.89, 7.228], [-0.004, 3.549, 7.228], [-1.536, 0.883, 7.228], [1.538, 2.675, 7.858], [-1.549, 2.655, 7.857], [-4.604, 2.656, 7.858], [-1.586, 2.634, 9.748], [1.539, 2.717, 9.749], [-4.565, 2.632, 9.749], [-1.486, 0.856, 10.384], [1.539, 0.944, 10.385], [-0.051, 3.519, 10.385], [0.0, 1.773, 12.001], [-1.538, 4.438, 12.002], [-1.582, 0.91, 13.67], [0.043, 3.574, 13.671], [-3.076, 3.499, 13.672], [3.078, 1.775, 15.416], [-0.001, 1.776, 15.416], [-3.078, 1.775, 15.417], [-1.535, 2.663, 17.233], [-4.617, 2.663, 17.233], [1.539, 2.658, 17.233], [3.077, 1.773, 19.034], [0.0, 1.773, 19.034], [-3.077, 1.773, 19.033], [-3.076, 3.548, 20.796], [-1.539, 0.884, 20.796], [0.001, 3.549, 20.796]]}, "structure_relaxed_in_r2scan": {"lattice_angstrom": [[4.615, 2.664, 0.0], [-4.615, 2.664, 0.0], [-0.001, -1.803, 36.788]], "species": ["Nb", "Nb", "Nb", "S", "S", "S", "Si", "Si", "Si", "C", "C", "C", "Si", "Si", "Si", "C", "C", "C", "Si", "Si", "Si", "C", "C", "C", "Si", "Si", "Si", "C", "C", "C", "Si", "Si", "Si", "C", "C", "C", "Si", "Si", "Si", "C", "C", "C", "Si", "Si", "Si", "C", "C", "C", "Si", "Si", "Si", "C", "C", "C", "Si", "Si", "Si", "C", "C", "C", "Nb", "Nb", "S", "S", "S", "Nb", "Nb", "Nb", "S", "S", "S", "Nb", "Nb", "Nb", "S", "S", "S"], "cartesian_positions_angstrom": [[-1.545, 0.911, -14.218], [1.534, 0.924, -14.219], [0.013, 3.585, -14.218], [-0.001, 1.8, -12.546], [-3.075, 1.802, -12.545], [3.078, 1.799, -12.546], [0.0, 1.773, -10.376], [-3.077, 1.773, -10.375], [-1.538, 4.438, -10.376], [-1.538, 0.885, -9.776], [-0.0, 3.549, -9.776], [-3.076, 3.549, -9.776], [3.077, 3.549, -7.868], [0.0, 3.549, -7.868], [-3.077, 3.549, -7.868], [1.539, 2.66, -7.257], [-1.538, 2.661, -7.257], [-0.0, 5.325, -7.257], [-1.538, 2.663, -5.35], [-0.0, -0.001, -5.35], [1.538, 2.663, -5.35], [1.539, 0.887, -4.731], [-1.539, 0.887, -4.731], [0.0, 3.552, -4.731], [1.538, 0.888, -2.831], [-1.538, 0.888, -2.831], [0.0, 3.553, -2.831], [0.0, 1.776, -2.204], [1.538, 4.441, -2.204], [-1.538, 4.441, -2.204], [0.0, 1.776, -0.317], [1.538, 4.441, -0.317], [-1.538, 4.441, -0.317], [-1.538, 2.664, 0.307], [0.0, 0.0, 0.307], [1.538, 2.664, 0.307], [-1.538, 2.664, 2.2], [0.0, 0.0, 2.2], [1.538, 2.664, 2.2], [0.0, 1.776, 2.831], [1.538, 4.441, 2.831], [-1.538, 4.441, 2.831], [0.0, 1.778, 4.728], [1.538, 4.442, 4.731], [-1.538, 4.442, 4.728], [1.538, 0.892, 5.346], [-1.536, 0.888, 5.346], [-0.002, 3.553, 5.347], [1.539, 0.893, 7.246], [-0.002, 3.554, 7.246], [-1.536, 0.89, 7.246], [1.538, 2.678, 7.858], [-1.548, 2.662, 7.859], [-4.605, 2.662, 7.859], [-1.582, 2.643, 9.765], [1.539, 2.717, 9.765], [-4.571, 2.643, 9.765], [-1.49, 0.864, 10.382], [1.538, 0.948, 10.384], [-0.048, 3.528, 10.382], [-0.006, 1.778, 12.026], [-1.532, 4.443, 12.026], [-1.608, 0.927, 13.647], [0.069, 3.591, 13.647], [-3.076, 3.474, 13.64], [3.072, 1.771, 15.388], [0.005, 1.771, 15.388], [-3.077, 1.782, 15.433], [-1.524, 2.671, 17.171], [-4.63, 2.671, 17.171], [1.538, 2.643, 17.168], [3.077, 1.766, 18.956], [0.006, 1.775, 18.956], [-3.082, 1.769, 18.956], [-3.077, 3.536, 20.73], [-1.54, 0.875, 20.732], [0.002, 3.54, 20.733]]}}], "notes_on_the_results": {"notes": ["the search could add or remove atoms at the chemical potentials given, as if from a reservoir, and the interface energy includes what that gained; had the two crystals been their only source, with pure elements left over, the same cells would give 1.88 J/m², or less if those elements reacted in turn"]}, "run_times": ["structure search with the learned potential PET-MAD, 2 runs (77 to 173 atoms): 414 to 849 s each on 16 vCPUs (AMD EPYC).", "r²SCAN relaxation in our DFT code (77 atoms): 105 s on 16 vCPUs (Intel Xeon).", "r²SCAN single point in our DFT code (77 atoms): 173 s on 16 vCPUs (Intel Xeon)."]}